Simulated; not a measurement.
{"formula": "YScRh2", "space_group": "P4/mmm", "property": "relaxed structure and formation energy", "method": {"name": "r²SCAN", "program": "dft", "known_error": "On alloys and other crystals with few anions or none in our tests, it missed measured formation enthalpies by 0.05 eV per atom and volumes by 1.5% on average. Its competing phases and elements may have used any of our builds. Put on one zero, their energies agreed within 0.13 meV per atom in nine of ten, but about one magnetic run in fifty ended in another state."}, "notes": ["A learned potential took the relaxation's first steps, and DFT finished it. No distortion of lower symmetry was looked for, except any that an order of spins or orbitals brings, so the crystal may be unstable against one.", "The hull is built from a list of measured and predicted phases of these elements, in the same method. Most of those were relaxed by a learned potential and then loosely by DFT, which in a few left the potential's cell as it was.", "In our tests the cohesive energies of 22 transition metals missed by 0.4 eV per atom on average, and a compound carries its elements' errors in proportion.", "The states at the Fermi level are averaged over about 0.1 eV.", "The formation energy is relative to hcp Y (ferromagnetic in r²SCAN, unlike the real metal; the moments lower that metal by about 40 meV per Y atom), hcp Sc (ferromagnetic in r²SCAN, unlike the real metal; the moments lower that metal by about 40 meV per Sc atom) and fcc Rh."], "structure": {"cell": {"a": 4.682, "c": 3.33}, "sites": [["Y", "1a", 0, 0, 0], ["Sc", "1c", 0.5, 0.5, 0], ["Rh", "2e", 0, 0.5, 0.5]], "relaxed_in": "r²SCAN", "before_relaxation": {"source": "a calculated one from the Alexandria database", "space_group": "P4/mmm", "cell": {"a": 4.678, "c": 3.397}, "sites": [["Y", "1a", 0, 0, 0], ["Sc", "1c", 0.5, 0.5, 0], ["Rh", "2e", 0, 0.5, 0.5]]}}, "values": {"formation_energy_eV_per_atom": -0.93, "energy_above_hull_meV_per_atom": 45, "cohesive_energy_eV_per_atom": 5.69, "band_gap_eV": 0.0, "states_at_fermi_level_per_eV_per_atom": 0.35, "unenhanced_sommerfeld_coefficient_mJ_per_K2_per_mol_of_atoms": 0.82, "density_g_per_cm3": 7.73, "volume_Å3_per_atom": 18.25, "magnetic_order": "none", "dimensions_of_bonding": 3, "is_polar": false, "nearest_neighbours_Å": {"Sc–Rh": 2.87, "Y–Rh": 2.87}, "neighbours": {"Y": "8 Rh at 2.87 Å, 4 Sc at 3.31 Å and 2 Y at 3.33 Å", "Sc": "8 Rh at 2.87 Å, 4 Y at 3.31 Å and 2 Sc at 3.33 Å", "Rh": "4 Y at 2.87 Å, 4 Sc at 2.87 Å and 6 Rh (4 at 3.31 and 2 at 3.33 Å)"}, "lowest_mixture_of_other_formulas": [{"formula": "ScRh", "space_group": "Pm-3m", "share_of_atoms": 0.5, "formation_energy_eV_per_atom": -1.075, "structure_is_from": "the Materials Project"}, {"formula": "YRh", "space_group": "Pm-3m", "share_of_atoms": 0.5, "formation_energy_eV_per_atom": -0.874, "structure_is_from": "the Materials Project"}], "energy_above_that_mixture_meV_per_atom": 45}, "notes_on_the_results": {"notes": ["Another structure of this formula, one built by analogy in space group Fm-3m, lies 3 meV per atom below the crystal, which counts as a tie, and has nearly the same volume.", "No lower state came from starting with parallel spins."]}, "run_times": {"relaxation_and_ground_state": ["The learned potential PET-MAD, first guess at the structure, which DFT may not use (4 atoms): 14 s on 4 vCPUs (Intel Xeon).", "r²SCAN single point, 4 runs (4 atoms): from 6 s (432 k-points, light settings) to 10 s (432 k-points, spin-polarised, light settings) on 4 vCPUs (Intel Xeon), summing to 33 s.", "r²SCAN relaxation (4 atoms, 504 k-points, 5 steps): 12 s on 4 vCPUs (Intel Xeon).", "r²SCAN relaxation (4 atoms, 2,744 k-points, 5 steps): 11 s on 16 vCPUs (Intel Xeon).", "r²SCAN single point with band energies (4 atoms, 588 k-points, bands at 284 k-points): 13 s on 4 vCPUs (Intel Xeon).", "Together these used 7.7 vCPU-minutes."]}}